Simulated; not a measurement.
{"formula": "K3I2Br", "space_group": "Immm", "property": "relaxed structure and formation energy", "method": {"name": "r²SCAN+rVV10", "program": "our DFT code"}, "notes": ["A learned potential took the relaxation's first steps, and DFT finished it. No distortion of lower symmetry was looked for, except any that an order of spins or orbitals brings, so the crystal may be unstable against one.", "The values with spin–orbit coupling rest on a further run, with no atom moved. All the others leave it out. In our tests on six compounds, our DFT code and VASP differed by 0.01 eV per atom on average in the coupling's effect on the formation energy.", "The hull is built from a list of measured and predicted phases of these elements, in the same method. Most of those were relaxed by a learned potential and then loosely by DFT, which in a few left the potential's cell as it was.", "A label such as K1 counts that element's sites, in the structure's order.", "The formation energy is relative to bcc K, solid I₂ and solid Br₂.", "The gap of a halide in r²SCAN+rVV10 is typically 25 to 35% too narrow, by our tests.", "With spin–orbit coupling a gap in r²SCAN+rVV10 is usually too narrow, so it needn't be nearer the real one than the gap without."], "caution": "Some of these results are doubtful; see the notes after them.", "structure": {"cell": {"a": 4.832, "b": 6.874, "c": 14.554}, "sites": [["K", "2a", 0, 0, 0], ["K", "4i", 0, 0, 0.3451], ["I", "4j", 0.5, 0, 0.1699], ["Br", "2d", 0.5, 0, 0.5]], "relaxed_in": "r²SCAN+rVV10", "before_relaxation": {"source": "a calculated one from the Alexandria database", "space_group": "Immm", "cell": {"a": 4.887, "b": 7.035, "c": 15.015}, "sites": [["K", "2a", 0, 0, 0], ["K", "4i", 0, 0, 0.345], ["I", "4j", 0.5, 0, 0.1693], ["Br", "2d", 0.5, 0, 0.5]]}}, "values": {"formation_energy_eV_per_atom": -1.781, "energy_above_hull_meV_per_atom": 8, "cohesive_energy_eV_per_atom": 2.97, "band_gap_eV": 4.52, "gap_is_direct": true, "least_direct_gap_eV": 4.52, "density_g_per_cm3": 3.1, "volume_Å3_per_atom": 40.29, "magnetic_order": "none", "formation_energy_with_spin_orbit_eV_per_atom": -1.77, "band_gap_with_spin_orbit_eV": 4.26, "least_direct_gap_with_spin_orbit_eV": 4.26, "dimensions_of_bonding": 3, "is_polar": false, "nearest_neighbours_Å": {"K–Br": 3.3, "K–I": 3.44}, "neighbours": {"K1": "2 Br at 3.44 Å and 4 I at 3.46 Å [KBr₂I₄ octahedron]", "K2": "2 Br at 3.30 Å and 4 I (2 at 3.44 and 2 at 3.51 Å) [KBr₂I₄ octahedron, angles 87 to 94°]", "I": "6 K (2 at 3.44, 2 at 3.46 and 2 at 3.51 Å)", "Br": "6 K (4 at 3.30 and 2 at 3.44 Å)"}, "lowest_mixture_of_other_formulas": [{"formula": "KI", "space_group": "Fm-3m", "share_of_atoms": 0.667, "formation_energy_eV_per_atom": -1.693, "structure_is_from": "the Materials Project"}, {"formula": "KBr", "space_group": "Fm-3m", "share_of_atoms": 0.333, "formation_energy_eV_per_atom": -1.979, "structure_is_from": "the Materials Project"}], "energy_above_that_mixture_meV_per_atom": 8}, "notes_on_the_results": {"notes": ["Another structure of this formula, one from the Materials Project in space group P-3m1, lies 3 meV per atom below the crystal, which counts as a tie, and has nearly the same volume.", "No moments survive from a start with parallel spins.", "The band gap is direct, at Γ."], "on_the_method": {"known_error": "On compounds with a large volume per atom in our tests, it missed measured formation enthalpies by 0.06 eV per atom and volumes by 1.7% on average. Its competing phases and elements may have used any of our builds. Put on one zero, their energies agreed within 0.13 meV per atom in nine of ten, but about one magnetic run in fifty ended in another state."}}, "run_times": {"relaxation_and_ground_state": ["The learned potential PET-MAD, first guess at the structure, which DFT may not use (6 atoms): 9 s on 4 vCPUs (Intel Xeon).", "Our DFT code, r²SCAN+rVV10 single point, 2 runs (6 atoms): 7 s (24 k-points) and 13 s (48 k-points, spin-polarised) on 4 vCPUs (Intel Xeon).", "Our DFT code, r²SCAN+rVV10 relaxation (6 atoms, 48 k-points, 5 steps): 19 s on 4 vCPUs (Intel Xeon).", "Our DFT code, r²SCAN+rVV10 relaxation (6 atoms, 160 k-points, 2 steps): 8 s on 16 vCPUs (Intel Xeon).", "Our DFT code, r²SCAN+rVV10 single point with band energies, 2 runs (6 atoms, 48 k-points): 8 s (bands at 4 k-points) and 18 s (bands at 62 k-points) on 4 vCPUs (Intel Xeon).", "Our DFT code, r²SCAN+rVV10+SOC single point with band energies (6 atoms, 24 k-points, bands at 9 k-points): 16 s on 4 vCPUs (Intel Xeon).", "Our DFT code, r²SCAN+rVV10+SOC single point with band energies (6 atoms, 24 k-points, with a search for the band edges over many further k-points): 11 s on 16 vCPUs (Intel Xeon).", "Together these used 11 vCPU-minutes."]}}